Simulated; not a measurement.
{"formula": "Cu2TiIn", "space_group": "Fm-3m", "property": "surface energy and work function", "of": {"face": "(1 1 0)", "termination": "Cu2TiIn, with Cu2TiIn at 2.19 Å beneath it as cut"}, "method": {"name": "r²SCAN on a slab", "program": "dft", "known_error": "In our r²SCAN tests, work functions were 0.2 eV too low on average and up to 0.7 (37 faces of 16 crystals), and five elements' mean surface energies within 21% of measurement; compounds' are untested."}, "notes": ["The surface stress is rough: in our test on one face of a metal, it went from 0.8 to 1.9 N/m with the mesh and the thickness.", "The cut breaks 14.7 Cu–Cu (3.10 Å), 14.7 Cu–In (2.68 Å), 14.7 Cu–Ti (2.68 Å) and 14.7 Ti–In (3.10 Å) bonds per nm², for the two new faces together.", "The slab is bare and stoichiometric. A learned potential (PET-OMat) chose its cut and starting positions, from which r²SCAN relaxed it. A reconstruction may have been missed, and no other thickness was tried."], "structure": {"cell": {"a": 6.198}, "sites": [["Cu", "8c", 0.25, 0.25, 0.25], ["Ti", "4a", 0, 0, 0], ["In", "4b", 0.5, 0.5, 0.5]], "relaxed_in": "r²SCAN", "starting_structure": "a measured one from the Crystallography Open Database", "slab": {"atoms": 28, "thickness_A": 15.3, "surface_cell": {"a": 4.38, "b": 6.2, "gamma": 90.0}}}, "values": {"surface_energy_J_per_m2": 1.54, "work_function_eV": 4.7, "tensile_surface_stress_averaged_over_directions_N_per_m": 2.8, "outer_atoms_move_out_from_slab_middle_A": {"Cu": -0.04, "Ti": -0.11, "In": 0.24}}, "ground_state": {"method": "r²SCAN", "program": "dft", "energy_above_hull_meV_per_atom": 3, "magnetic_order": "none"}, "run_times": {"this_property": ["The learned potential PET-OMat, first guess at the structure, which DFT may not use (4 atoms): 8 s on 4 vCPUs (Intel Xeon).", "The learned potential PET-OMat, screening and relaxations of candidate slabs, 3 runs (at most 112 atoms): from 24 s (1 face) to 1.8 min (8 faces) on 16 vCPUs (AMD EPYC), summing to 2.7 min.", "r²SCAN relaxation in a fixed cell, 5 runs (cell with vacuum): from 19 s (16 atoms, 81 k-points, 6 steps) to 62 s (32 atoms, 45 k-points, 5 steps) on 16 vCPUs, summing to 3.1 min.", "r²SCAN single point, 6 runs: from 26 s (4 atoms, 3,211 k-points) to 2.0 min (8 atoms, 1,976 k-points) on 4 vCPUs, summing to 6.8 min.", "r²SCAN single point (32 atoms, 104 k-points, cell with vacuum): 4 s on one H100 GPU.", "r²SCAN single point, 3 runs: from 25 s (20 atoms, 169 k-points, cell with vacuum) to 59 s (40 atoms, 91 k-points, cell with vacuum) on 16 vCPUs (AMD EPYC), summing to 2.0 min.", "Together these used 2.5 vCPU-hours and 4 s of an H100.", "These runs were for 5 cuts of its faces together."]}}